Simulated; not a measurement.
{"formula": "C12H10Br3N2Sb", "space_group": "P-1", "property": "Bader charges", "method": {"name": "r²SCAN+rVV10, with Bader's analysis of the density", "program": "our DFT code", "known_error": "In our tests on over 100 crystals, our DFT code's and VASP's mean charges of an element differed by 0.01 e in the median, and by about 0.3 e at most, in perchlorates, where our DFT code's match a calculation with all the electrons."}, "notes": ["Sites are numbered by element in the order of the structure's list, and are given only where an element's atoms differ by 0.05 e or more.", "A Bader charge is not an oxidation state: in a salt it's usually smaller, and in an alloy it also counts how the atoms share the space.", "Our own script averages the atoms' charges, and gives any maximum of the density on a bond between two like atoms of a non-metal or metalloid to those atoms.", "The values leave out spin–orbit coupling.", "The remaining notes are on the crystal's structure and ground state.", "The gap in r²SCAN+rVV10 is typically 20 to 30% too narrow, by our tests."], "values": {"mean_charges_e": {"N": -1.36, "H": 0.09, "C": 0.16, "Sb": 1.53, "Br": -0.56}, "charges_of_unlike_sites_e": {"C1": 0.52, "C2": 0.0, "C3": 0.51, "C4": 0.51, "C5": -0.02, "C6": 0.01, "C7": 0.52, "C8": -0.01, "C9": -0.03, "C10": 0.0, "C11": -0.03, "C12": -0.03, "Br1": -0.53, "Br2": -0.64, "Br3": -0.52}, "mean_basin_volumes_Å3": {"N": 14.2, "H": 6.1, "C": 10.8, "Sb": 20.6, "Br": 38.2}}, "structure": {"cell": {"a": 9.009, "b": 9.096, "c": 9.814, "alpha": 67.01, "beta": 80.75, "gamma": 76.36}, "sites": [["N", "2i", 0.13, 0.0819, 0.2173], ["N", "2i", 0.2356, 0.2642, 0.735], ["H", "2i", 0.0357, 0.7435, 0.732], ["H", "2i", 0.091, 0.3612, 0.8775], ["H", "2i", 0.1455, 0.4262, 0.2586], ["H", "2i", 0.2675, 0.5275, 0.8865], ["H", "2i", 0.3095, 0.9191, 0.1651], ["H", "2i", 0.3295, 0.4975, 0.3166], ["H", "2i", 0.3941, 0.1797, 0.5927], ["H", "2i", 0.4122, 0.667, 0.4061], ["H", "2i", 0.4275, 0.6829, 0.8514], ["H", "2i", 0.5077, 0.0777, 0.1473], ["C", "2i", 0.0856, 0.2219, 0.2412], ["C", "2i", 0.1881, 0.3154, 0.2363], ["C", "2i", 0.202, 0.3605, 0.8147], ["C", "2i", 0.2792, 0.0324, 0.1844], ["C", "2i", 0.3015, 0.4526, 0.8195], ["C", "2i", 0.3446, 0.265, 0.2039], ["C", "2i", 0.3713, 0.2579, 0.6566], ["C", "2i", 0.3882, 0.1209, 0.1749], ["C", "2i", 0.4395, 0.4671, 0.2602], ["C", "2i", 0.4454, 0.4448, 0.7401], ["C", "2i", 0.4612, 0.3529, 0.2001], ["C", "2i", 0.4783, 0.3442, 0.6572], ["Sb", "2i", 0.0495, 0.0812, 0.7701], ["Br", "2i", 0.0943, 0.682, 0.4459], ["Br", "2i", 0.1817, 0.7729, 0.0213], ["Br", "2i", 0.2364, 0.9584, 0.5936]], "relaxed_in": "r²SCAN+rVV10", "starting_structure": "a measured one from the Crystallography Open Database"}, "ground_state": {"method": "r²SCAN+rVV10", "program": "our DFT code", "energy_above_hull_meV_per_atom": 221, "magnetic_order": "none"}, "run_times": {"this_property": ["Our DFT code, r²SCAN+rVV10 single point with Bader charges (56 atoms, 60 k-points): 36 s on 16 vCPUs (AMD EPYC)."]}}